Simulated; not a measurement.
{"formula": "Ag3Au7Sn2", "space_group": "P2/m", "property": "optical response and colour of a metal", "method": {"name": "r²SCAN", "program": "dft", "known_error": "In our tests on 21 metals, its reflectance near 633 nm missed the measured one by 4 percentage points in the median, but by 19 to 28 in copper, TiN and AuAl₂, and in an earlier test by 38 in VN."}, "notes": ["The spectrum is that of independent particles, without local fields or spin–orbit coupling. The free electrons' damping isn't calculated, but taken as 0.1 eV. The transitions between bands are smeared by 0.1 eV, and their lifetimes, which would smooth peaks and dips, are left out.", "A reflectance is a flat surface's at normal incidence, and the colour is that of its mirror reflection in daylight. They and ε are means over polarisations. The film is free-standing and has that mean ε, and the sunlight is AM1.5G. The sphere is far smaller than the wavelength, and a value for a range is a mean over photon energy.", "r²SCAN puts the filled d bands of Ag and Au too high, so any transitions from them begin too low, in a true metal by some tenths of an eV.", "The lowest plasmon is taken as the first energy at which ε₁ rises through zero with an ε₂ under 2, or under 5 if that zero is sharp."], "structure": {"cell": {"a": 3.979, "b": 4.118, "c": 14.637, "beta": 97.67}, "sites": [["Ag", "1a", 0, 0, 0], ["Ag", "2n", 0.2144, 0.5, 0.4281], ["Au", "1e", 0.5, 0.5, 0], ["Au", "2m", 0.2883, 0, 0.576], ["Au", "2m", 0.4293, 0, 0.8564], ["Au", "2n", 0.0752, 0.5, 0.1539], ["Sn", "2m", 0.1421, 0, 0.2858]], "relaxed_in": "r²SCAN", "starting_structure": "a calculated one from the Alexandria database"}, "values": {"unscreened_plasma_energy_of_free_electrons_eV": 6.46, "least_unscreened_plasma_energy_over_polarisations_eV": 6.18, "polarisation_of_plasmon_and_onset": "none, as they are those of the mean ε", "lowest_plasmon_eV": null, "interband_onset_eV": null, "reflectance_percent": {"450 nm": 65, "550 nm": 78, "633 nm": 82, "650 nm": 83}, "permittivity_at_633_nm": {"ε1": -19, "ε2": 9.2}, "interband_ε2": {"0.5 eV": 128, "0.75 eV": 63, "1 eV": 34, "1.25 eV": 21, "1.5 eV": 14, "2 eV": 8.2, "3 eV": 5.6, "5 eV": 4.2}, "plasmonic_quality_−ε1/ε2_at_633_nm": 2.0, "colour_CIELAB": {"L*": 91, "a*": 0, "b*": 10, "C*": 10}, "sunlight_absorbed_by_an_opaque_piece_percent": 19, "daylight_through_a_10_nm_film_percent": 37, "width_of_hyperbolic_range_eV": 0.0, "absorption_of_a_small_sphere_in_water_um2_per_um3": {"400 to 700 nm": 24, "700 to 1350 nm": 1.9}, "mean_interband_ε2_from_800_to_2500_nm": 44}, "ground_state": {"method": "r²SCAN", "program": "dft", "energy_above_hull_meV_per_atom": 79, "magnetic_order": "none"}, "notes_on_the_results": {"notes": ["The free electrons' plasma energy is 6.46 eV (6.7 along c, 6.5 perpendicular to the bc plane and 6.2 along b). The mean ε₁ first rises through zero at 8.25 eV, but with an ε₂ of 2.3 that is too damped to count as a plasmon. With such a loss a zero counts only if its width is under a fifth of its energy, and this one's width is more than that energy. The mean ε has no plasmon up to 22 eV.", "The mean ε₂ of the transitions between bands is already over 1 at 0.3 eV, the lowest energy that is looked at, so no onset is given.", "At 633 nm, depending on the polarisation, the reflectance runs from 79 to 87%, a contrast of 8 points.", "The absorption of a small sphere of it in water has no strong, clear peak between 0.5 and 5 eV, but rises to 102 μm² per μm³ by 5 eV. The sphere's plasmon needs ε₁ near −3.5 and a small ε₂.", "The remaining notes are on the crystal's structure and ground state.", "The crystal's structure is within 0.1 Å of space group Cmmm."]}, "run_times": {"this_property": ["r²SCAN single point with independent-particle optics (12 atoms, 270 k-points, 135-point k-mesh for the optics, 181 bands, k·p interpolation between the k-points): 82 s on 16 vCPUs (Intel Xeon)."]}}